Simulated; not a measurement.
{"formula": "SrMn2AsN2", "space_group": "P-1", "property": "orbital make-up of the electronic states", "method": {"name": "r²SCAN, with Löwdin's projections of the states", "program": "our DFT code", "known_error": "In our tests on 61 crystals, our DFT code and VASP agreed within 0.05 eV on a centre and 1 point on a share nine times in ten, but another choice of orbitals often changes a share by 10 to 60% of itself, and typically moves a centre by 0.1 eV, or by 0.3 for an early metal's d and 0.7 for a metal's p."}, "notes": ["Our DFT code projects the states on free atoms' orbitals, made orthogonal by Löwdin's method, and our own script averages over energy, so counts and shares are approximate.", "A shell's centre is the mean energy of the middle 80% of its filled states, over all its element's atoms, and its marks are the means around their 10% and 90% points. Its count includes its share of the bonds, so a formally empty shell has one too.", "What a shell has below the lowest energy that is counted, as in the 2s bands of N, O and F, is left out, so its count can be short.", "Energies are from the valence-band top, and states are counted down to −12 eV, or −17 for As 4s. A shell may have gaps between its marks, so its centre is a mean and needn't be a level. Weight in a distant band can pull a mark far out, and the centre too.", "The shares of the highest filled and the lowest empty state are means over any states that are degenerate with them. Those within 0.3 eV can differ, since a flatter band nearby can outweigh that state.", "The rest of the states lies in shells that aren't named, such as most elements' outer s, or in no orbital, as between the atoms. Most metals' empty p shells aren't projected on, so their neighbours' counts and shares take in part of that weight.", "The empty d shell of Sr is projected on for the shares, and not for the counts.", "The d shell of Sr is wide enough to take in part of the neighbours' states, so its weight in the filled states can be too high.", "The remaining notes are on the crystal's structure and ground state.", "r²SCAN can choose the wrong magnetic order, or give one to a crystal that really has none."], "caution": "The crystal's structure or ground state is in some doubt; see the notes after the results.", "structure": {"cell": {"a": 5.453, "b": 6.851, "c": 7.036, "alpha": 98.45, "beta": 98.59, "gamma": 111.13}, "sites": [["Sr", "2i", 0.2008, 0.215, 0.359], ["Mn", "2i", 0.1031, 0.6429, 0.1924], ["Mn", "2i", 0.3985, 0.3578, 0.8232], ["As", "2i", 0.3162, 0.6949, 0.8963], ["N", "2i", 0.0584, 0.1902, 0.7069], ["N", "2i", 0.3876, 0.6248, 0.3458]], "relaxed_in": "r²SCAN", "starting_structure": "a calculated one from the Alexandria database"}, "values": {"filled_shells": {"Mn 3d": {"electrons_per_atom": 5.4, "centre_eV": -3.66, "lower_mark_eV": -5.6, "upper_mark_eV": -1.3}, "As 4s": {"electrons_per_atom": 1.8, "centre_eV": -11.39, "lower_mark_eV": -11.6, "upper_mark_eV": -7.9}, "As 4p": {"electrons_per_atom": 4.1, "centre_eV": -3.17, "lower_mark_eV": -4.9, "upper_mark_eV": -1.4}, "N 2p": {"electrons_per_atom": 4.3, "centre_eV": -4.12, "lower_mark_eV": -5.6, "upper_mark_eV": -1.6}}, "shares_within_0.3_eV_of_the_valence_band_top_percent": {"Mn 3d": 40, "N 2p": 38, "As 4p": 10, "Sr 4d": 6, "As 4s": 1, "the rest": 5}, "shares_within_0.3_eV_of_the_conduction_band_bottom_percent": {"Mn 3d": 61, "N 2p": 18, "Sr 4d": 8, "As 4p": 6, "As 4s": 1, "the rest": 7}, "shares_of_the_highest_filled_state_percent": {"Mn 3d": 40, "N 2p": 38, "As 4p": 10, "Sr 4d": 6, "As 4s": 2, "the rest": 5}, "shares_of_the_lowest_empty_state_percent": {"Mn 3d": 45, "N 2p": 31, "Sr 4d": 9, "As 4p": 9, "As 4s": 1, "the rest": 5}}, "ground_state": {"method": "r²SCAN", "program": "our DFT code", "energy_above_hull_meV_per_atom": 209, "magnetic_order": "antiferromagnetic"}, "notes_on_the_results": {"notes": ["The remaining notes are on the crystal's structure and ground state.", "The crystal's relaxation began in space group P2_1/m with 12 atoms in the primitive cell, and didn't keep that symmetry.", "Calculated moments can open a gap as narrow as this crystal's in one that is really a metal, as r²SCAN's do in TaSe₂, though a real gap may also be wider."]}, "run_times": {"this_property": ["Our DFT code, r²SCAN single point with density of states, 2 runs (12 atoms, 150 k-points, 792-point k-mesh for the density of states, spin-polarised): 5.6 to 8.1 min each on 16 vCPUs (Intel Xeon).", "Of these, the runs added for the analysis of the shells (methods run: r²SCAN) used 90 vCPU-minutes.", "Of these, the runs added for the analysis of the band edges (methods run: r²SCAN) used 2.2 vCPU-hours.", "A calculation may also rest on runs that weren't added for it."]}}